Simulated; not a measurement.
{"material": "amorphous Sn₇₁Ga₁₅In₁₄ oxide", "nominal_atomic_percent": {"Ga": 5.25, "In": 4.9, "O": 64.97, "Sn": 24.87}, "how_its_cells_were_made": "The learned potential PET-MAD-S 1.6 cooled 6 melts of about 100 atoms (starting temperature 3100 to 3900 K) at 69 to 240 K/ps, with its pressure corrected to DFT's, to 45% of their starting temperature, and then to 300 K in a few ps. VASP, in r²SCAN+rVV10 without spin, then relaxed each glass's atoms and volume at 0 K. Springs kept the hot anions from pairing. So fast a quench leaves more disorder than a real glass has, and the composition may really crystallise or unmix.", "cell": "Number 5 of 6. One cell's values scatter about the glass's.", "atoms_in_the_cell": {"Ga": 5, "In": 5, "O": 63, "Sn": 24}, "structure": {"method": "A learned potential's quench, last relaxed in r²SCAN+rVV10 by our DFT code.", "cubic_cell_side_angstrom": 10.683, "positions_angstrom": {"Ga": [[4.61, 8.88, 4.67], [4.81, 0.16, 10.13], [5.08, 6.05, 6.34], [0.38, 4.68, 6.48], [0.23, 0.95, 2.58]], "In": [[9.53, 6.73, 4.67], [1.94, 2.18, 4.65], [10.11, 0.54, 6.34], [7.77, 0.74, 8.59], [0.21, 4.97, 1.74]], "O": [[4.76, 9.04, 10.59], [5.92, 2.59, 7.31], [6.48, 0.31, 2.34], [8.09, 2.94, 1.67], [8.72, 7.58, 6.43], [3.94, 8.42, 8.37], [2.05, 5.7, 2.86], [3.2, 6.46, 6.57], [1.54, 2.01, 10.35], [6.68, 0.29, 10.23], [7.93, 7.8, 3.64], [3.83, 9.93, 3.25], [2.81, 7.96, 4.52], [7.29, 7.52, 9.06], [8.58, 6.95, 1.0], [2.15, 10.13, 9.68], [0.61, 1.05, 8.08], [1.21, 0.16, 3.96], [3.55, 3.48, 9.38], [6.29, 10.45, 7.32], [0.65, 6.45, 5.74], [5.58, 2.74, 2.74], [3.74, 6.61, 10.38], [4.3, 4.43, 1.36], [6.26, 9.78, 4.64], [9.8, 4.69, 10.54], [9.26, 1.12, 10.24], [8.79, 10.04, 5.15], [7.6, 2.81, 4.8], [4.13, 1.2, 0.82], [2.84, 2.19, 2.75], [9.06, 0.95, 2.91], [5.65, 7.75, 5.92], [8.75, 1.94, 7.31], [0.57, 6.86, 0.54], [9.33, 4.7, 6.02], [6.13, 2.85, 10.39], [6.51, 5.71, 0.32], [6.77, 4.99, 3.01], [0.2, 2.8, 2.42], [1.51, 7.36, 8.71], [10.48, 2.14, 5.03], [0.75, 9.17, 6.78], [2.6, 8.16, 1.52], [0.58, 10.31, 1.34], [9.6, 5.05, 3.34], [9.81, 6.36, 8.57], [5.15, 5.71, 8.22], [1.64, 4.12, 5.26], [1.84, 4.64, 0.43], [4.82, 1.75, 4.85], [1.08, 4.17, 8.11], [3.68, 9.88, 6.04], [10.19, 9.08, 9.86], [4.05, 0.96, 8.64], [7.52, 4.4, 8.61], [6.49, 4.86, 5.94], [8.88, 9.86, 7.69], [8.45, 9.6, 1.5], [4.32, 5.09, 4.73], [5.08, 7.27, 2.54], [2.86, 1.98, 6.55], [0.05, 8.19, 3.07]], "Sn": [[2.57, 8.35, 6.92], [5.75, 3.69, 4.46], [4.67, 0.89, 6.72], [2.43, 5.88, 4.8], [7.33, 9.04, 6.3], [7.87, 9.92, 3.42], [10.05, 8.39, 1.12], [10.07, 8.24, 7.95], [1.89, 9.14, 3.12], [9.18, 3.03, 3.59], [2.72, 8.37, 10.16], [4.6, 1.01, 2.83], [2.99, 2.95, 0.75], [0.77, 5.57, 9.58], [0.4, 0.3, 9.99], [2.21, 2.28, 8.41], [8.27, 5.86, 9.83], [7.9, 0.98, 1.03], [7.86, 3.61, 6.76], [3.54, 6.28, 1.66], [5.37, 7.41, 9.39], [6.97, 6.8, 2.21], [6.33, 3.91, 1.33], [5.47, 3.82, 8.83]]}}, "density": {"method": "The volume that VASP's r²SCAN+rVV10 gave after the learned potential's quench.", "known_error": "It was 4% from the measured density (root mean square) in 45 oxide glasses and dense films.", "g_per_cm3": 6.51}, "thermal_conductivity": {"method": "Calculated by the harmonic theory of Allen and Feldman, in r²SCAN+rVV10 without spin, by our plane-wave PAW DFT code. That relaxed the cell's atoms again at its volume, to 0.003 eV/Å, and found its force constants by perturbation theory, at 500 eV and Γ. They were interpolated to 4×4×4 wavevectors, with the long-ranged forces of the Born charges. A mode's diffusivity sums its couplings to the others by the heat flux, and we gave that sum's delta function a Gaussian's standard deviation of 1.1 meV, which is four spacings of the lower half of the modes. The modes have Bose–Einstein statistics, and the structure is frozen at every temperature. Anharmonicity, the long free paths of sound waves, any electrons' heat and a film's interfaces are left out.", "known_error": "It usually reads low, and it failed its check on films. For about 55 bulk oxide glasses at room temperature, it gave a median 0.8 of the measured value, and 0.65 to 1.1 for eight in ten. About a quarter of those were measured as diffusivities, which we multiplied by our own heat capacities. For 19 oxide and nitride films the median was 0.8 too, but that range was 0.5 to 1.6, and it predicted the changes between one laboratory's films no better than assuming none. In–Zn and In–Ga–Zn oxides read 0.45 to 0.75, and no oxide of Hf or Zr could be checked. Other temperatures are nearly unchecked, and the cold values can be much lower still, as Si₃N₄'s was at 100 K.", "at_300_k_w_per_m_k": 0.808, "along_x_y_and_z_at_300_k_w_per_m_k": [0.848, 0.758, 0.819], "by_temperature_w_per_m_k": {"100 K": 0.431, "150 K": 0.578, "200 K": 0.682, "250 K": 0.756, "300 K": 0.808, "400 K": 0.873, "500 K": 0.909, "600 K": 0.93}}, "dielectric_response": {"method": "Perturbation theory in r²SCAN+rVV10 by our DFT code, on a shifted 2×2×2 mesh, with the ions' part from the harmonic modes at Γ. One soft mode can dominate that part in a cell.", "known_error": "These weren't themselves checked against measurements. In 356 oxide cells both constants were a median 2% above those of a method in VASP, whose static constant erred by about 25% against measured oxides. That one was 1.6 to 1.8 times too high for five of nine films with much La or Zr, and only 0.4 to 0.6 of the four highest measured constants, those of Nb₂O₅, SrTa₂O₆, LaLuO₃ and a bismuth borate.", "electronic_dielectric_constant": 4.26, "static_dielectric_constant": 15.3, "mean_born_charges_e": {"Ga": 3.05, "In": 3.44, "O": -2.08, "Sn": 4.12}}, "notes_on_the_results": {"remarks": ["1 of the 6 melts showed Bragg peaks at first, and ended amorphous only when cooled again, faster."]}, "run_times": ["r²SCAN+rVV10 relaxation, perturbation theory with a field and Allen–Feldman sums in our DFT code (97 atoms): 639 s on 16 vCPUs (AMD EPYC)."]}